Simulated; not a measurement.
{"material": "amorphous SiO₂/largely crystalline HfO₂ with an oxide layer of 50% Be and 50% Ce", "family": "dipole layers between amorphous silica and largely crystalline hafnia", "design": {"dopant": "Be", "codopant": "Ce", "share": 50}, "added_cations_1e14_per_cm2": {"Be": 3.63, "Ce": 3.63}, "method": "Learned potentials made this structure. NEP89 quenched the two films, and PET-MAD relaxed them, and then, with every mass set to 25 u, melted the middle of the stack at 5000 K, held it at 3200 K for 4.5 ps, cooled it to 1400 K in 9 ps and then to 100 K, and relaxed it. r²SCAN at 500 eV (PAW, Γ point, dipole correction) then relaxed it for up to 12 steps, towards 0.12 eV/Å. Atoms tagged 0 stayed where the potentials put them, and those tagged 2 moved as one body. The undoped stacks' and crystalline oxides' values were calculated beforehand in the DFT code, with the same PAW files. A threshold shift is the vacuum step of a blank, which is the same stack with a layer of HfO₂, less this stack's.", "check_against_measurements": "This method missed its check: for six elements, differences between mean shifts were 0.32 V off, where 0.25 was allowed and predicting no change gives 0.44. That supports a large change's direction, and not its size. The other quantities are unchecked. No measured shift was compared for Be. No measured shift was compared for Ce.", "limits": "There is no silicon channel, gate metal or fixed charge, and the layer was put at the interface by hand. The potentials have no explicit long-range electrostatics. PET-MAD's energies favour large dipoles more than r²SCAN's do, so it probably exaggerates differences between layers. The slab's free faces can set its gap. The melt's height is fixed by an assumed volume for each oxide, which the added thickness mostly repeats.", "note": "This is one small glass. Its step scatters from glass to glass by 0.6 to 1.2 V, depending on the layer, so only the mean of many is a prediction. A state's shares are as the DFT code divides it among the atoms, and another division would give other shares.", "zero_of_the_shifts": "The blank only adds HfO₂ to HfO₂, which should shift nothing, yet its vacuum step lies 0.26 ± 0.05 V from that of the stack with no layer, for an unknown cause. So the zero of these shifts is unsure by about that much, and those from the blank were mostly more negative than the measured ones.", "threshold_shift_of_all_cells_V": {"mean": -0.338, "standard_error": 0.061, "cells": 125, "mean_from_the_stack_with_no_layer": -0.088}, "r2SCAN": {"vacuum_step_hafnia_less_silica_eV": -0.903, "slab_gap_eV": 0.837, "highest_filled_state_shares": {"Si": 0.0, "O": 0.95, "Hf": 0.05, "Ce": 0.0, "Be": 0.0}, "lowest_empty_state_shares": {"Si": 0.0, "O": 0.04, "Hf": 0.0, "Ce": 0.96, "Be": 0.0}, "threshold_shift_V": -1.189, "largest_force_left_eV_per_angstrom": 0.082, "dopants": {"Be": {"effective_coordination_number": 3.21, "oxygen_bond_angstrom": 1.577, "share_of_its_oxygens_on_Si": 0.69, "share_of_its_oxygens_on_Hf": 0.38}, "Ce": {"effective_coordination_number": 4.97, "oxygen_bond_angstrom": 2.247, "share_of_its_oxygens_on_Si": 0.52, "share_of_its_oxygens_on_Hf": 0.62}}, "Si_O_Si_bridges": 38, "oxygens_on_one_Si": 20, "O_O_bonds": 0}, "structure_from_the_learned_potentials": {"cell_angstrom": [10.5, 10.5, 28.0], "elements": "Si O Si Si Si O O O O Si O O Si O O O O O Si O O Si O O Si Si O Si O Si O O O O Si O O Si O Si O O O Si Si O Si Si Si O Si O O O Si O O O O O O O O Si O O O O O Si O O O Hf Hf Hf Hf Hf Hf O Hf O Hf O O O O O Hf Hf O O O O Hf O O O Hf O O O O O Hf O O O O Hf Hf Hf Hf O O O O O O O O Hf O Hf O O O Hf O O O O Hf O O O O Hf O Hf O O Hf O O O Ce O Be O Be O Be O Ce O Ce O O O Ce O O Be", "tags": "11110110001110111110001100100110001001000111100100111100011001000011011112122121111121212221122221111212121121221211221111211221112211222222122211111111111111111111", "positions_angstrom": [[8.876, 7.501, 13.053], [10.239, 9.254, 15.342], [6.435, 8.882, 11.684], [2.622, 7.86, 9.21], [8.864, 7.868, 6.222], [0.15, 2.131, 11.618], [3.245, 9.354, 9.039], [5.533, 2.681, 6.56], [7.373, 4.471, 5.92], [2.384, 2.802, 8.775], [4.33, 7.262, 15.137], [9.355, 4.081, 10.257], [7.493, 5.038, 13.29], [10.433, 10.126, 8.45], [1.738, 7.39, 15.23], [9.049, 1.014, 9.836], [9.538, 7.963, 10.026], [3.103, 1.565, 9.521], [8.168, 7.557, 9.354], [9.747, 3.645, 5.271], [7.304, 3.575, 8.364], [9.928, 2.061, 5.651], [6.419, 5.702, 14.357], [2.101, 7.766, 10.746], [4.35, 5.27, 8.679], [6.373, 3.944, 7.07], [4.711, 0.024, 10.598], [0.784, 9.171, 7.438], [3.167, 4.187, 8.56], [6.915, 0.004, 15.837], [8.798, 7.183, 14.657], [6.188, 0.344, 5.541], [8.029, 0.079, 7.386], [1.421, 7.861, 8.124], [0.3, 3.567, 10.873], [2.064, 2.247, 7.312], [4.922, 0.519, 7.893], [5.137, 4.05, 11.502], [10.311, 8.581, 6.301], [8.949, 4.845, 6.052], [3.718, 6.763, 8.759], [1.167, 4.466, 11.869], [10.294, 7.975, 12.544], [8.517, 4.586, 8.956], [3.99, 0.256, 9.17], [1.906, 10.106, 6.755], [2.13, 1.106, 6.178], [10.002, 0.7, 11.198], [5.07, 1.144, 6.393], [5.334, 5.141, 7.411], [5.189, 0.973, 11.84], [3.349, 4.164, 16.973], [5.267, 2.444, 11.231], [7.804, 5.965, 9.423], [7.746, 10.481, 5.78], [3.649, 1.097, 5.595], [9.071, 6.394, 5.547], [5.054, 4.881, 10.116], [6.55, 4.266, 12.251], [9.815, 1.931, 7.28], [0.899, 1.515, 5.18], [10.385, 0.368, 17.334], [9.45, 4.824, 7.609], [9.256, 0.728, 8.219], [8.181, 7.773, 7.707], [7.981, 8.925, 5.341], [3.922, 4.375, 12.539], [6.59, 0.094, 12.095], [8.751, 1.072, 5.063], [3.094, 7.82, 16.017], [6.962, 8.375, 10.225], [1.045, 3.209, 9.491], [7.47, 9.189, 16.663], [7.007, 9.12, 22.508], [8.627, 4.171, 16.196], [8.757, 6.536, 21.409], [5.254, 1.284, 21.406], [5.312, 2.375, 17.583], [5.254, 6.534, 21.41], [6.877, 3.645, 16.974], [10.39, 5.465, 18.726], [6.84, 1.0, 17.145], [10.306, 2.142, 18.417], [1.821, 6.186, 19.325], [1.753, 10.415, 22.877], [8.71, 9.027, 19.098], [0.01, 5.128, 20.929], [0.026, 5.273, 16.416], [0.006, 9.123, 22.508], [1.754, 6.534, 21.413], [0.002, 10.377, 20.924], [5.362, 9.131, 18.504], [1.888, 1.852, 15.406], [3.503, 10.372, 20.922], [0.006, 3.871, 22.51], [7.006, 2.398, 21.118], [1.753, 2.721, 22.934], [5.47, 10.168, 15.23], [10.41, 7.345, 15.885], [8.432, 4.101, 14.212], [8.762, 1.169, 19.312], [8.757, 7.972, 22.936], [9.214, 0.357, 12.566], [5.254, 10.413, 22.879], [6.955, 5.151, 18.652], [0.006, 7.653, 21.118], [5.214, 3.873, 18.927], [2.016, 8.956, 19.006], [8.753, 10.414, 22.883], [3.806, 5.402, 18.64], [8.756, 1.285, 21.408], [3.506, 9.121, 22.507], [0.072, 9.672, 18.94], [1.755, 7.974, 22.937], [5.308, 1.099, 19.273], [5.387, 6.399, 19.356], [7.007, 10.371, 20.923], [3.504, 7.647, 21.121], [5.42, 5.783, 17.044], [0.253, 7.554, 17.873], [8.655, 6.246, 19.373], [3.697, 10.145, 18.66], [0.005, 2.405, 21.115], [3.622, 0.62, 15.198], [2.293, 4.494, 14.458], [7.006, 7.647, 21.119], [8.752, 5.163, 22.88], [7.126, 10.125, 18.8], [3.732, 1.128, 17.271], [10.063, 2.679, 16.285], [5.255, 2.721, 22.932], [3.502, 5.12, 20.927], [1.512, 3.704, 16.169], [1.373, 1.08, 19.286], [7.003, 5.121, 20.924], [3.504, 2.398, 21.119], [5.253, 5.162, 22.882], [3.504, 3.869, 22.51], [8.757, 2.722, 22.936], [1.752, 1.286, 21.405], [8.001, 6.027, 16.933], [5.256, 7.972, 22.933], [7.006, 3.869, 22.508], [1.755, 5.164, 22.889], [0.631, 10.013, 11.079], [2.156, 10.065, 14.025], [10.466, 0.631, 14.998], [3.164, 9.393, 16.449], [1.856, 7.518, 18.42], [4.8, 2.504, 15.407], [2.331, 4.45, 12.844], [7.937, 0.454, 14.676], [7.882, 10.477, 13.156], [3.041, 7.03, 17.461], [6.466, 7.33, 15.974], [8.297, 6.129, 12.408], [4.52, 4.593, 15.019], [7.641, 8.629, 12.834], [4.151, 0.784, 13.043], [1.091, 3.758, 18.261], [2.816, 9.251, 12.252], [9.001, 3.921, 18.423], [4.966, 8.438, 12.14], [0.031, 8.479, 11.066]]}, "structure_after_r2SCAN": {"cell_angstrom": [10.5, 10.5, 28.0], "elements": "Si O Si Si Si O O O O Si O O Si O O O O O Si O O Si O O Si Si O Si O Si O O O O Si O O Si O Si O O O Si Si O Si Si Si O Si O O O Si O O O O O O O O Si O O O O O Si O O O Hf Hf Hf Hf Hf Hf O Hf O Hf O O O O O Hf Hf O O O O Hf O O O Hf O O O O O Hf O O O O Hf Hf Hf Hf O O O O O O O O Hf O Hf O O O Hf O O O O Hf O O O O Hf O Hf O O Hf O O O Ce O Be O Be O Be O Ce O Ce O O O Ce O O Be", "tags": "11110110001110111110001100100110001001000111100100111100011001000011011112122121111121212221122221111212121121221211221111211221112211222222122211111111111111111111", "positions_angstrom": [[8.819, 7.49, 12.903], [10.155, 9.248, 15.128], [6.404, 8.903, 11.58], [2.604, 7.829, 9.204], [8.864, 7.868, 6.222], [0.171, 2.112, 11.597], [3.18, 9.354, 9.118], [5.533, 2.681, 6.56], [7.373, 4.471, 5.92], [2.384, 2.802, 8.775], [4.338, 7.241, 14.856], [9.333, 4.053, 10.245], [7.49, 5.029, 13.105], [10.433, 10.126, 8.45], [1.756, 7.446, 14.803], [9.047, 1.025, 9.821], [9.522, 7.97, 10.002], [3.076, 1.541, 9.524], [8.159, 7.547, 9.33], [9.747, 3.645, 5.271], [7.304, 3.575, 8.364], [9.928, 2.061, 5.651], [6.415, 5.686, 14.162], [2.038, 7.704, 10.721], [4.35, 5.27, 8.679], [6.373, 3.944, 7.07], [4.805, 0.0, 10.476], [0.784, 9.171, 7.438], [3.167, 4.187, 8.56], [6.833, 0.034, 15.591], [8.736, 7.127, 14.492], [6.188, 0.344, 5.541], [8.029, 0.079, 7.386], [1.421, 7.861, 8.124], [0.283, 3.558, 10.845], [2.064, 2.247, 7.312], [4.922, 0.519, 7.893], [5.132, 4.022, 11.41], [10.311, 8.581, 6.301], [8.949, 4.845, 6.052], [3.718, 6.763, 8.759], [1.144, 4.488, 11.807], [10.273, 7.937, 12.48], [8.511, 4.58, 8.946], [3.965, 0.246, 9.136], [1.906, 10.106, 6.755], [2.13, 1.106, 6.178], [10.033, 0.689, 11.133], [5.07, 1.144, 6.393], [5.334, 5.141, 7.411], [5.192, 0.979, 11.71], [3.322, 4.013, 16.78], [5.24, 2.435, 11.074], [7.799, 5.959, 9.406], [7.746, 10.481, 5.78], [3.649, 1.097, 5.595], [9.071, 6.394, 5.547], [5.088, 4.92, 10.082], [6.555, 4.179, 12.131], [9.815, 1.931, 7.28], [0.899, 1.515, 5.18], [10.31, 0.372, 17.041], [9.45, 4.824, 7.609], [9.256, 0.728, 8.219], [8.181, 7.773, 7.707], [7.981, 8.925, 5.341], [3.906, 4.347, 12.424], [6.586, 0.11, 12.0], [8.751, 1.072, 5.063], [3.071, 7.79, 15.694], [6.94, 8.386, 10.138], [1.03, 3.19, 9.469], [7.424, 9.212, 16.367], [6.915, 9.09, 22.195], [8.547, 4.163, 15.963], [8.665, 6.506, 21.096], [5.163, 1.254, 21.093], [5.187, 2.379, 17.344], [5.163, 6.504, 21.097], [6.766, 3.628, 16.685], [10.305, 5.477, 18.426], [6.725, 1.009, 16.892], [10.22, 2.129, 18.152], [1.736, 6.182, 19.008], [1.662, 10.385, 22.564], [8.65, 9.016, 18.773], [-0.082, 5.097, 20.616], [-0.046, 5.278, 16.152], [-0.086, 9.093, 22.195], [1.663, 6.504, 21.1], [-0.089, 10.347, 20.611], [5.308, 9.098, 18.173], [1.83, 1.874, 15.141], [3.412, 10.342, 20.609], [-0.086, 3.84, 22.197], [6.915, 2.367, 20.805], [1.662, 2.691, 22.621], [5.414, 10.158, 14.958], [10.456, 7.332, 15.535], [8.474, 4.096, 13.966], [8.659, 1.16, 18.997], [8.665, 7.942, 22.622], [9.226, 0.299, 12.465], [5.163, 10.383, 22.566], [6.863, 5.105, 18.402], [-0.085, 7.623, 20.805], [5.141, 3.849, 18.708], [1.96, 8.911, 18.68], [8.662, 10.383, 22.57], [3.711, 5.356, 18.373], [8.665, 1.255, 21.095], [3.414, 9.09, 22.194], [0.016, 9.642, 18.633], [1.664, 7.944, 22.624], [5.21, 1.065, 18.983], [5.295, 6.384, 19.029], [6.916, 10.34, 20.61], [3.413, 7.616, 20.808], [5.3, 5.723, 16.743], [0.2, 7.558, 17.529], [8.571, 6.23, 19.065], [3.64, 10.101, 18.382], [-0.087, 2.375, 20.802], [3.565, 0.633, 14.982], [2.28, 4.575, 14.327], [6.915, 7.617, 20.806], [8.661, 5.133, 22.567], [7.065, 10.116, 18.517], [3.634, 1.097, 17.013], [10.001, 2.683, 16.026], [5.164, 2.691, 22.62], [3.41, 5.09, 20.614], [1.454, 3.689, 15.948], [1.286, 1.047, 18.974], [6.911, 5.091, 20.612], [3.413, 2.368, 20.806], [5.162, 5.132, 22.569], [3.412, 3.839, 22.197], [8.665, 2.691, 22.623], [1.661, 1.256, 21.092], [7.876, 5.995, 16.691], [5.164, 7.942, 22.62], [6.914, 3.839, 22.195], [1.664, 5.134, 22.576], [0.658, 9.995, 11.018], [2.087, 10.094, 13.804], [10.399, 0.645, 14.759], [3.144, 9.348, 16.158], [1.777, 7.486, 18.081], [4.742, 2.475, 15.146], [2.331, 4.49, 12.745], [7.875, 0.552, 14.483], [7.864, 10.494, 13.02], [2.92, 6.939, 17.09], [6.43, 7.346, 15.771], [8.227, 6.152, 12.207], [4.512, 4.598, 14.858], [7.606, 8.639, 12.727], [4.088, 0.786, 12.845], [1.01, 3.755, 18.01], [2.796, 9.259, 12.108], [8.913, 3.91, 18.128], [4.937, 8.447, 12.028], [0.046, 8.444, 11.017]]}, "run_times": ["melt and quench of 2 cells with the learned potential PET-MAD, 64 runs (164 atoms): 2,115 to 5,025 s each on 4 vCPUs (AMD EPYC, Intel Xeon).", "r²SCAN relaxation, 128 runs (164 atoms): 393 to 2,494 s each on 16 vCPUs (AMD EPYC, Intel Xeon).", "HSE06 single point, 4 runs (164 atoms): 397 to 763 s each on 16 vCPUs (AMD EPYC)."]}